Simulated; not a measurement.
{"formula": "Ca2NiAuN", "space_group": "P4/mmm", "property": "band gap", "method": {"name": "HSE06, without phonons or spin–orbit coupling", "program": "dft", "known_error": "In our tests HSE06 left no gap in two magnets that are measured to have one of about 1 eV or more."}, "notes": ["The calculation keeps the crystal's symmetry, so it could miss a gap that needs orbitals or charges to order, or atoms to pair."], "caution": "The crystal's structure or ground state is in some doubt; see the notes after the results.", "structure": {"cell": {"a": 4.987, "c": 3.596}, "sites": [["Ca", "2e", 0, 0.5, 0.5], ["Ni", "1a", 0, 0, 0], ["Au", "1c", 0.5, 0.5, 0], ["N", "1b", 0, 0, 0.5]], "relaxed_in": "r²SCAN", "starting_structure": "a calculated one from the Alexandria database"}, "values": {"band_gap_eV": 0.0, "sizes_of_the_largest_moments_within_atomic_spheres_μB": {"Ni": 0.71, "N": 0.25}}, "ground_state": {"method": "r²SCAN", "program": "dft", "energy_above_hull_meV_per_atom": 23, "band_gap_eV": 0.0, "magnetic_order": "antiferromagnetic"}, "notes_on_the_results": {"notes": ["The remaining notes are on the crystal's structure and ground state.", "Only some starts reach its moments, and DFT often gives such a metal moments that the real one lacks, so this one's may not be real."]}, "run_times": {"this_property": ["HSE06 single point with band energies (10 atoms, 108 k-points, bands at 10 k-points, spin-polarised): 62 s on 16 vCPUs (AMD EPYC).", "PBEsol+U single point (10 atoms, 12 k-points, spin-polarised): 7 s on 4 vCPUs (AMD EPYC).", "HSE06 single point (10 atoms, 108 k-points, spin-polarised): 73 s on 16 vCPUs (AMD EPYC).", "Together these used 36 vCPU-minutes."]}}